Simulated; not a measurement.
{"series": "Reduction of Mo(VI) with only water's ligands, at a net charge of q, to Mo(V), with a proton for each electron", "what_changes": "the net charge q, by protons", "about": "These values are gathered from the members' own records, and the series may have further members that aren't given here. A pair of members is compared in the methods that have both. The methods disagree on it if two put it in opposite orders, each by more than any stated margin, and it's otherwise too close to tell if one is within that margin. Signs are counted likewise. A percentage is null where the mean size is within the margin. Agreement between methods doesn't show that they're right.", "quantities": [{"quantity": "standard potential against the hydrogen electrode, in V, with 12 outer waters", "methods_and_checks": ["Single points in def2-TZVPD and SMD water, with any CCSD(T) in a local approximation (DLPNO) and near its basis limit, on B3LYP-D4's structures and vibrations of the lowest forms that a learned potential proposed, at 25 °C. Any CCSD(T) has ωB97M-V's outer waters. All methods share their arrangements, which scatter by about 6 kJ/mol a solute, so small differences between members may be chance. Against 76 potentials that were measured, or follow from measured constants, ωB97M-V's values with 12 outer waters were 0.20 V off on average (34% of their mean size), with a mean error of +0.12. The other methods' average misses were: PBE0-D3(BJ) 0.19, r²SCAN-D4 0.31, CCSD(T) 0.08 (on 12). Between like-charged cases that differ only in the ion or the ligand, the 104 changes were off by 35% of their measured mean size, and 96% of the 83 of 0.2 V or more had the right sign. Within one oxidation state, the 46 changes were off by 14% of their measured mean size, and 100% of the 35 of 0.2 V or more had the right sign. The check of ωB97M-V, whose marks were 0.3 V, 50% and 85%, was passed."], "members": [{"member": "q = +2", "note": "[MoO₂(H₂O)₄]²⁺ + H⁺ + e⁻ ⇌ [MoO(OH)(H₂O)₄]²⁺.", "ωB97M-V": 0.54, "PBE0-D3(BJ)": 0.33, "r²SCAN-D4": -0.01}, {"member": "q = +1", "note": "[MoO₂(OH)(H₂O)₃]⁺ + H⁺ + e⁻ ⇌ [MoO(OH)₂(H₂O)₃]⁺.", "ωB97M-V": 0.33, "PBE0-D3(BJ)": 0.2, "r²SCAN-D4": -0.16}, {"member": "q = 0", "note": "[MoO₂(OH)₂(H₂O)] + H⁺ + e⁻ ⇌ [MoO(OH)₃(H₂O)].", "ωB97M-V": 0.4, "PBE0-D3(BJ)": 0.24, "r²SCAN-D4": -0.1}, {"member": "q = −1", "note": "[MoO₃(OH)]⁻ + H₂O + H⁺ + e⁻ ⇌ [MoO(OH)₄]⁻.", "ωB97M-V": 0.09, "PBE0-D3(BJ)": -0.2, "r²SCAN-D4": -0.42}, {"member": "q = −2", "note": "[MoO₄]²⁻ + 2 H₂O + H⁺ + e⁻ ⇌ [MoO(OH)₅]²⁻.", "ωB97M-V": -0.42, "PBE0-D3(BJ)": -0.83, "r²SCAN-D4": -0.97}], "agreement": {"margin": 0.05, "all methods": {"on_each_member's_sign": {"agree": 1, "disagree": 3, "too_close_to_tell": 1}, "on_each_pair's_order": {"agree": 9, "disagree": 0, "too_close_to_tell": 1}}, "PBE0-D3(BJ) against ωB97M-V": {"on_each_member's_sign": {"agree": 4, "disagree": 1}, "on_each_pair's_order": {"agree": 9, "disagree": 0, "too_close_to_tell": 1}, "mean_difference": -0.24, "mean_absolute_difference_as_percent_of_the_mean_size": 67.4, "mean_absolute_difference_in_changes_between_members_as_percent_of_their_mean_size": 30.9}, "r²SCAN-D4 against ωB97M-V": {"on_each_member's_sign": {"agree": 1, "disagree": 3, "too_close_to_tell": 1}, "on_each_pair's_order": {"agree": 10, "disagree": 0}, "mean_difference": -0.52, "mean_absolute_difference_as_percent_of_the_mean_size": 146.1, "mean_absolute_difference_in_changes_between_members_as_percent_of_their_mean_size": 7.6}}}, {"quantity": "standard potential against the hydrogen electrode, in V, with no outer waters", "methods_and_checks": ["Single points in def2-TZVPD and SMD water, with any CCSD(T) in a local approximation (DLPNO) and near its basis limit, on B3LYP-D4's structures and vibrations of the lowest forms that a learned potential proposed, at 25 °C. Each species' form was chosen by ωB97M-V, allowing for outer waters, and so needn't be its lowest without them, or in another method. Against 76 potentials that were measured, or follow from measured constants, ωB97M-V's values with no outer waters were 0.47 V off on average (83% of their mean size), with a mean error of +0.43. The other methods' average misses were: PBE0-D3(BJ) 0.36, r²SCAN-D4 0.27, LC-ωPBE-D3(BJ) 0.44, CCSD(T) 0.29 (on 12). Between like-charged cases that differ only in the ion or the ligand, the 104 changes were off by 29% of their measured mean size, and 99% of the 83 of 0.2 V or more had the right sign. Within one oxidation state, the 46 changes were off by 18% of their measured mean size, and 100% of the 35 of 0.2 V or more had the right sign. The check of ωB97M-V, whose marks were 0.3 V, 50% and 85%, was missed."], "members": [{"member": "q = +2", "note": "[MoO₂(H₂O)₄]²⁺ + H⁺ + e⁻ ⇌ [MoO(OH)(H₂O)₄]²⁺.", "ωB97M-V": 0.69, "PBE0-D3(BJ)": 0.6, "r²SCAN-D4": 0.27, "LC-ωPBE-D3(BJ)": 0.78}, {"member": "q = +1", "note": "[MoO₂(OH)(H₂O)₃]⁺ + H⁺ + e⁻ ⇌ [MoO(OH)₂(H₂O)₃]⁺.", "ωB97M-V": 0.38, "PBE0-D3(BJ)": 0.27, "r²SCAN-D4": -0.08, "LC-ωPBE-D3(BJ)": 0.47}, {"member": "q = 0", "note": "[MoO₂(OH)₂(H₂O)] + H⁺ + e⁻ ⇌ [MoO(OH)₃(H₂O)].", "ωB97M-V": 0.19, "PBE0-D3(BJ)": 0.06, "r²SCAN-D4": -0.28, "LC-ωPBE-D3(BJ)": 0.28}, {"member": "q = −1", "note": "[MoO₃(OH)]⁻ + H₂O + H⁺ + e⁻ ⇌ [MoO(OH)₄]⁻.", "ωB97M-V": -0.05, "PBE0-D3(BJ)": -0.24, "r²SCAN-D4": -0.5, "LC-ωPBE-D3(BJ)": 0.0}, {"member": "q = −2", "note": "[MoO₄]²⁻ + 2 H₂O + H⁺ + e⁻ ⇌ [MoO(OH)₅]²⁻.", "ωB97M-V": -0.81, "PBE0-D3(BJ)": -1.11, "r²SCAN-D4": -1.3, "LC-ωPBE-D3(BJ)": -0.8}], "agreement": {"margin": 0.05, "all methods": {"on_each_member's_sign": {"agree": 2, "disagree": 2, "too_close_to_tell": 1}, "on_each_pair's_order": {"agree": 10, "disagree": 0}}, "PBE0-D3(BJ) against ωB97M-V": {"on_each_member's_sign": {"agree": 4, "disagree": 0, "too_close_to_tell": 1}, "on_each_pair's_order": {"agree": 10, "disagree": 0}, "mean_difference": -0.164, "mean_absolute_difference_as_percent_of_the_mean_size": 38.7, "mean_absolute_difference_in_changes_between_members_as_percent_of_their_mean_size": 14.6}, "r²SCAN-D4 against ωB97M-V": {"on_each_member's_sign": {"agree": 2, "disagree": 2, "too_close_to_tell": 1}, "on_each_pair's_order": {"agree": 10, "disagree": 0}, "mean_difference": -0.458, "mean_absolute_difference_as_percent_of_the_mean_size": 108.0, "mean_absolute_difference_in_changes_between_members_as_percent_of_their_mean_size": 4.7}, "LC-ωPBE-D3(BJ) against ωB97M-V": {"on_each_member's_sign": {"agree": 4, "disagree": 0, "too_close_to_tell": 1}, "on_each_pair's_order": {"agree": 10, "disagree": 0}, "mean_difference": 0.066, "mean_absolute_difference_as_percent_of_the_mean_size": 15.6, "mean_absolute_difference_in_changes_between_members_as_percent_of_their_mean_size": 5.8}}}]}